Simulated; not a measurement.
{"formula": "CaNiIr2Ga4", "space_group": "R-3m", "property": "relaxed structure and formation energy", "method": {"name": "r²SCAN", "program": "dft", "known_error": "On alloys and other crystals with few anions or none in our tests, it missed measured formation enthalpies by 0.05 eV per atom and volumes by 1.5% on average. Its competing phases and elements may have used any of our builds. Put on one zero, their energies agreed within 0.13 meV per atom in nine of ten, but about one magnetic run in fifty ended in another state."}, "notes": ["A learned potential took the relaxation's first steps, and DFT finished it. No distortion of lower symmetry was looked for, except any that an order of spins or orbitals brings, so the crystal may be unstable against one.", "The values with spin–orbit coupling rest on a further run, with no atom moved. All the others leave it out.", "The hull is built from a list of measured and predicted phases of these elements, in the same method. Most of those were relaxed by a learned potential and then loosely by DFT, which in a few left the potential's cell as it was.", "In our tests the cohesive energies of 22 transition metals missed by 0.4 eV per atom on average, and a compound carries its elements' errors in proportion.", "The states at the Fermi level are averaged over about 0.1 eV.", "A label such as Ga1 counts that element's sites, in the structure's order.", "The formation energy is relative to fcc Ca, ferromagnetic fcc Ni, fcc Ir and α-Ga.", "Our list of phases has no other structure of this formula, so none was compared."], "structure": {"cell": {"a": 4.176, "c": 26.357}, "sites": [["Ca", "3a", 0, 0, 0], ["Ni", "3b", 0, 0, 0.5], ["Ir", "6c", 0, 0, 0.2314], ["Ga", "6c", 0, 0, 0.1341], ["Ga", "6c", 0, 0, 0.4046]], "relaxed_in": "r²SCAN", "before_relaxation": {"source": "a calculated one from the Alexandria database", "space_group": "R-3m", "cell": {"a": 4.232, "c": 26.273}, "sites": [["Ca", "3a", 0, 0, 0], ["Ni", "3b", 0, 0, 0.5], ["Ir", "6c", 0, 0, 0.2328], ["Ga", "6c", 0, 0, 0.1335], ["Ga", "6c", 0, 0, 0.4033]]}}, "values": {"formation_energy_eV_per_atom": -0.507, "energy_above_hull_meV_per_atom": 73, "cohesive_energy_eV_per_atom": 4.55, "band_gap_eV": 0.0, "states_at_fermi_level_per_eV_per_atom": 0.5, "unenhanced_sommerfeld_coefficient_mJ_per_K2_per_mol_of_atoms": 1.18, "density_g_per_cm3": 9.54, "volume_Å3_per_atom": 16.59, "magnetic_order": "none", "formation_energy_with_spin_orbit_eV_per_atom": -0.5, "band_gap_with_spin_orbit_eV": 0.0, "states_at_fermi_level_with_spin_orbit_per_eV_per_atom": 0.54, "dimensions_of_bonding": 3, "is_polar": false, "nearest_neighbours_Å": {"Ni–Ga": 2.51, "Ir–Ga": 2.54, "Ca–Ga": 3.06}, "neighbours": {"Ca": "6 Ga at 3.06 Å [octahedron, angles 86 to 94°]", "Ni": "8 Ga (2 at 2.51 and 6 at 2.56 Å) and 6 Ir at 2.95 Å", "Ir": "7 Ga (3 at 2.54 and 4 at 2.56 Å) and 3 Ni at 2.95 Å", "Ga1": "4 Ir at 2.56 Å, 3 Ni at 2.56 Å and 6 Ga (3 at 2.93 and 3 at 2.96 Å)", "Ga2": "1 Ni at 2.51 Å, 3 Ir at 2.54 Å, 3 Ga at 2.93 Å and 3 Ca at 3.06 Å"}, "shortest_distances_of_other_pairs_Å": {"Ca–Ir": 3.61}, "lowest_mixture_of_other_formulas": [{"formula": "CaIr2Ga2", "space_group": "P4/nmm", "share_of_atoms": 0.438, "formation_energy_eV_per_atom": -0.661, "structure_is_from": "OQMD"}, {"formula": "Ca2Ir3Ga9", "space_group": "Cmcm", "share_of_atoms": 0.263, "formation_energy_eV_per_atom": -0.627, "structure_is_by_analogy": true}, {"formula": "NiGa", "space_group": "P6/mmm", "share_of_atoms": 0.25, "formation_energy_eV_per_atom": -0.402, "structure_is_by_analogy": true}, {"formula": "Ir3Ga5", "space_group": "P-4n2", "share_of_atoms": 0.05, "formation_energy_eV_per_atom": -0.517, "structure_is_from": "the Materials Project"}], "energy_above_that_mixture_meV_per_atom": 73}, "notes_on_the_results": {"notes": ["The NiGa in the mixture lies 41 meV per atom below a measured form, which is in space group Pm-3m (COD 1523760).", "No lower state came from starting with parallel or opposed spins."]}, "run_times": {"relaxation_and_ground_state": ["The learned potential PET-OMat, first guess at the structure, which DFT may not use (8 atoms): 13 s on 4 vCPUs (Intel Xeon).", "r²SCAN single point, 7 runs (8 atoms): from 8 s (100 k-points, spin-polarised) to 17 s (722 k-points) on 4 vCPUs, summing to 87 s.", "r²SCAN single point, 3 runs (16 atoms, spin-polarised, light settings): from 11 s (169 k-points) to 26 s (196 k-points) on 16 vCPUs (AMD EPYC), summing to 57 s.", "r²SCAN relaxation (8 atoms, 338 k-points, 5 steps): 9 s on 16 vCPUs (AMD EPYC).", "r²SCAN single point with band energies (8 atoms, 392 k-points, bands at 208 k-points): 10 s on 16 vCPUs (AMD EPYC).", "r²SCAN single point with density of states (8 atoms, 196 k-points, 1,568-point k-mesh for the density of states): 20 s on 4 vCPUs (Intel Xeon).", "r²SCAN+SOC single point with density of states (8 atoms, 196 k-points, 1,568-point k-mesh for the density of states): 22 s on 16 vCPUs (AMD EPYC).", "Together these used 34 vCPU-minutes."]}}